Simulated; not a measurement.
{"formula": "Mn2CuAu6", "space_group": "P4_2/mnm", "property": "magnetic ground state among collinear orders", "method": {"name": "r²SCAN", "program": "dft", "known_error": "On metals of V to Ni other than oxides and halides in our tests, it told rightly whether a magnet has a net moment or is an antiferromagnet in 82 of 96, made strong magnets' net moments 14% too large on average, and gave moments to 13 of 22 that have no magnetic order. Its competing phases and elements may have used any of our builds. Put on one zero, their energies agreed within 0.13 meV per atom in nine of ten, but about one magnetic run in fifty ended in another state."}, "notes": ["The moments are spins alone, and a site's is that within a sphere whose radius is about 0.4 of its atom's shortest bond.", "A label such as Au1 counts that element's sites, in the structure's order.", "The values with spin–orbit coupling rest on a further run, with no atom moved and the spins started along c. All the others leave it out.", "Moments that are too large can reverse the polarisation's sign, as they do in iron.", "In our tests r²SCAN made most magnetic metals' net moments too large, a few by over half. A weak moment can be several times too large, and even a large one may not be real."], "caution": "Some of these results are doubtful; see the notes after them.", "structure": {"cell": {"a": 8.507, "c": 4.058}, "sites": [["Mn", "4f", 0.321, 0.321, 0], ["Cu", "2a", 0, 0, 0], ["Au", "4g", 0.354, 0.646, 0], ["Au", "8i", 0.0121, 0.6763, 0]], "relaxed_in": "r²SCAN", "starting_structure": "a calculated one from the Alexandria database"}, "values": {"magnetic_order": "ferromagnetic", "kind_of_order_is_decided_in_this_method": false, "net_moment_μB_per_formula_unit": 8.68, "magnetisation_T": 0.69, "site_moments_μB": {"Mn": 4.21, "Au1": 0.05, "Au2": 0.03}, "spin_polarisation_at_fermi_level_percent": -3, "with_spin_orbit": {"sizes_of_spin_moments_μB": {"Mn": 4.22}, "net_spin_moment_μB_per_formula_unit": 8.85}, "without_it_on_the_same_k_points": {"sizes_of_spin_moments_μB": {"Mn": 4.23}, "net_spin_moment_μB_per_formula_unit": 8.89}, "list_of_orders": [{"order": "parallel spins", "energy_meV_per_magnetic_atom": 0}, {"order": "spins opposed in none of the Mn–Mn pairs at 4.06 Å, all at 4.31 Å, half at 4.87 Å and none at 6.25 Å", "energy_meV_per_magnetic_atom": 8.4}, {"order": "spins opposed in all of the Mn–Mn pairs at 4.06 Å, none at 4.31 Å, half at 4.87 Å and all at 6.25 Å", "energy_meV_per_magnetic_atom": 32}, {"order": "spins opposed in half of the Mn–Mn pairs at 4.06 Å, 1/4 at 4.31 Å, 1/4 at 4.87 Å and 1/4 at 6.25 Å", "energy_meV_per_magnetic_atom": 36}]}, "ground_state": {"method": "r²SCAN", "program": "dft", "energy_above_hull_meV_per_atom": 10}, "notes_on_the_results": {"notes": ["By their coarse meshes of k-points, the list's energies can be several meV off.", "The polarisation is averaged over about 0.1 eV, and is negative since it favours the minority spin.", "The magnetic order is undecided, since the lowest states are too close to rank with confidence. One of them has opposed spins and no net moment, and the values are for another.", "This is the lowest state found from 12 collinear starts. The list's distances and energies, per Mn, are from rougher runs with fewer k-points, on the structure relaxed from parallel spins. With the two compared states relaxed and with the full k-points, the best other state lies 3.1 meV per Mn higher. The list leaves out further states, from +43 up."]}}